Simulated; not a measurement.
{"formula": "Na2CeYS4", "space_group": "P2/m", "property": "electric field gradients and quadrupole couplings", "method": {"name": "r²SCAN", "program": "dft", "known_error": "In our tests on 74 crystals, none a known magnet or with a U, 83 quadrupole couplings lay typically 10% from the measured ones, but small ones can be far off, and in four salts with nearly degenerate d orbitals Fe's Mössbauer splittings were mostly 1.6 to 3 times too large."}, "notes": ["The gradients are for atoms at rest. Vzz is the tensor's principal value of largest size. A coupling is the size of eQVzz/h, for the isotope's tabulated quadrupole moment Q (Stone, IAEA, INDC(NDS)-0833, 2021). A site's number counts its element's sites in the structure's order.", "Spin–orbit coupling is left out, which can move the gradients at and beside Ce. In our tests it moved some heavy elements' by next to nothing, and Bi's in Bi₂Se₃ by over half.", "The gradients are those of the magnetic state, whose order, uneven filling of the orbitals or slight distortion can give a site a gradient or an asymmetry that the structure's symmetry forbids. Where it makes a site's atoms differ, the largest is given. An NQR line leaves out the hyperfine field of that order, which would split it.", "The remaining notes are on the crystal's structure and ground state.", "r²SCAN leaves the 4f electron of trivalent Ce at the Fermi level, which can make an insulator a metal. A partly filled 4f shell has several states in r²SCAN, and a calculation can end in one that is up to 0.1 eV per atom above the lowest.", "Beside the open 4f shell of trivalent Ce, Eu or Yb, the gap in r²SCAN usually opens at the 4f levels, and was 4 to 8 times too narrow in our tests on five oxides.", "r²SCAN can choose the wrong magnetic order, or give one to a crystal that really has none."], "caution": "The crystal's structure or ground state is in some doubt; see the notes after the results.", "values": {"sites": {"Na1": {"Vzz_1e21_V_per_m2": -0.08, "asymmetry": 0.42, "Vzz_axis": "at 43° to its shortest bond (to S)", "isotope": "23Na", "quadrupole_coupling_size_MHz": 0.2, "highest_NQR_line_MHz": 0.103}, "Na2": {"Vzz_1e21_V_per_m2": -0.126, "asymmetry": 0.48, "Vzz_axis": "at 40° to its shortest bond (to S)", "isotope": "23Na", "quadrupole_coupling_size_MHz": 0.318, "highest_NQR_line_MHz": 0.165}, "Ce": {"Vzz_1e21_V_per_m2": null}, "Y": {"Vzz_1e21_V_per_m2": 1.83, "asymmetry": 0.06}, "S1": {"Vzz_1e21_V_per_m2": 1.35, "asymmetry": 0.47, "isotope": "33S", "quadrupole_coupling_size_MHz": 2.26, "highest_NQR_line_MHz": 1.17}, "S2": {"Vzz_1e21_V_per_m2": -1.4, "asymmetry": 0.49, "isotope": "33S", "quadrupole_coupling_size_MHz": 2.36, "highest_NQR_line_MHz": 1.23}}}, "structure": {"cell": {"a": 7.06, "b": 4.071, "c": 7.024, "beta": 109.54}, "sites": [["Na", "1a", 0, 0, 0], ["Na", "1e", 0.5, 0.5, 0], ["Ce", "1f", 0, 0.5, 0.5], ["Y", "1g", 0.5, 0, 0.5], ["S", "2m", 0.2538, 0, 0.7335], ["S", "2n", 0.265, 0.5, 0.2703]], "relaxed_in": "r²SCAN", "starting_structure": "a calculated one from the Alexandria database"}, "ground_state": {"method": "r²SCAN", "program": "dft", "energy_above_hull_meV_per_atom": 7, "magnetic_order": "ferromagnetic", "kind_of_order_is_decided_in_this_method": false}, "notes_on_the_results": {"notes": ["In 10²¹ V/m², Vzz comes out as +4.4 (asymmetry 0.34) at Ce. That isn't given as a value, since the f shell may be partly filled, and this calculation can't be relied on for which of its orbitals are filled.", "The remaining notes are on the crystal's structure and ground state.", "The magnetic order is undecided, since the lowest states are too close to rank with confidence.", "The gap depends on the order: in r²SCAN and on the same k-points, another state, with opposed spins and no net moment, has a gap that is 0.09 eV wider."]}, "run_times": {"this_property": ["r²SCAN single point with electric field gradients (8 atoms, 240 k-points, spin-polarised): 37 s on 16 vCPUs (Intel Xeon)."]}}